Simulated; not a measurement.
{"property": "how strain changes a hop's barrier", "host": "polar Hf0.5Zr0.5O2 with its cations ordered", "formula": "HfZrO4", "defect": "an interstitial H", "symbol": "H_i", "method": "Plane-wave PAW DFT, in a supercell of 144 sites with one k-point away from Γ, Gaussian smearing of 0.01 eV and no symmetry, at 0 K and without vibrations, dispersion or spin–orbit coupling. The starts are the lowest form and the highest saddle of the lowest path for long-range travel that a search with elastic bands had found in r²SCAN, without strain and with an older build. r²SCAN relaxed the atoms to 0.005 eV/Å without strain, and to 0.01 at each strain of the series. The saddle, to twice those forces, came from a minimum-mode search that tested its curvature and order once but not its ends, and was mostly followed by relaxations across that mode and our own Newton steps along it. HSE06 and PBEsol each moved the atoms again, without strain. Each method has its own lattice and elastic constants, and its cutoff's middle is 570 eV in r²SCAN, 510 eV in HSE06 and 510 eV in PBEsol. Each relaxed cell was searched for lower electronic states. A strained one starts from the unstrained structure and magnetic order, so another form may come lower under strain. Dipoles come from the stress less the perfect supercell's, averaged over the defect's own symmetry. Charged formation energies have Kumagai and Oba's correction, with r²SCAN's static permittivity and its slope in the strain. Their dipoles take the band edge's own slope, in place of the program's estimated offset. A barrier is a plain difference of energies.", "known_error": "This kind missed its check against measurements. The main methods missed five measured migration volumes, all small, by 93% of their mean size on average. Only one was in a host with a gap, germanium, where r²SCAN has the right sign but over twice the size. No saddle's anisotropy was checked. A migration volume can depend on the supercell's size, mostly in oxides and Ge. In r²SCAN a larger supercell changed 13 of 77 migration volumes by over 10% and 0.5 Å³, with a median of 19% among those. Ten of them were among the 32 in oxides, and two among the five in Ge.", "definitions": "Strain and stress are positive in tension. The conventional cell's a lies along x and its b in the plane of x and y, and tensors are listed as xx, yy, zz, yz, xz and xy. The elastic dipole is minus the formation energy's slope in the strain, with the atoms' chemical potentials fixed. The relaxation volume is that energy's slope in the pressure, where 1 Å³ is 6.24 meV/GPa. It's the crystal's change of volume at a fixed number of sites. An atom's listed neighbours are only its nearest, and may leave out bonds that are over about a tenth longer. A charged defect's values depend on where its electrons go, and have the Fermi level tied to the valence band's top unless they name the conduction band. Where a strain splits either edge, dipoles and slopes take its mean. The barrier is the saddle's energy over the lowest form's, which needn't lie beside it, and leaves out the defect's formation. The migration dipole is the saddle's less the mean over the lowest form's orientations, and a positive migration volume means that pressure raises the barrier. Under biaxial strain the crystal is a film on the named plane with a free face, and under uniaxial stress a bar along the named direction with free sides, both by linear elasticity.", "notes": ["Another saddle on the path lay within 0.15 eV of this one, and could become the highest under strain.", "Another form lay within 0.15 eV of the lowest, and could fall below it under strain.", "Another path's top lay within 0.15 eV of this saddle, and could come lower under strain.", "This charge needn't be the stable one at a given Fermi level.", "Without strain, one such path runs only within one plane, or any equivalent one, and the search found none as low that spreads further."], "host_crystal": {"space_group": "Pc", "a_b_c_Å": {"r²SCAN": [5.265, 5.051, 5.078], "HSE06": [5.256, 5.046, 5.072], "PBEsol": [5.242, 5.034, 5.056]}, "β_in_r²SCAN_degrees": 90.2, "volume_per_atom_Å3": {"r²SCAN": 11.25, "HSE06": 11.21, "PBEsol": 11.12}, "bulk_modulus_GPa": {"r²SCAN": 214, "HSE06": 215, "PBEsol": 215}, "elastic_constants_in_r²SCAN_GPa": {"C11": 374, "C12": 143, "C13": 108, "C15": -1, "C22": 404, "C23": 130, "C25": 3, "C33": 395, "C35": 2, "C44": 92, "C46": -2, "C55": 89, "C66": 130}, "band_gap_eV": {"r²SCAN": 4.47, "HSE06": 5.63, "PBEsol": 3.93}, "gap_under_pressure_meV_per_GPa": {"r²SCAN": 13.0, "HSE06": 10.9, "PBEsol": 14.0}}, "lowest_form": {"charge": 1, "net_spin_μB": 0, "structure_in_r²SCAN": {"point_group_within_0.1_Å": "1", "in_words": "One H lies between the sites, with 1 O at 0.97 Å.", "nearest_atoms_Å": ["H 0.00 0.00 0.00", "O -0.73 -0.56 -0.31"]}, "Bader_charges_and_volumes_in_r²SCAN": "H +0.57 e and 1.6 Å³; the perfect host's Hf +2.73 e and 9.8 Å³; the perfect host's O -1.36 e and 12.0 Å³; the perfect host's Zr +2.70 e and 9.9 Å³", "elastic_dipole_eV": {"r²SCAN": [3.8, 0.4, 2.4, -1.9, -0.4, -2.6], "HSE06": [4.0, 0.4, 2.6, -2.0, -0.4, -2.6], "PBEsol": [3.6, 0.0, 2.0, -1.9, -0.3, -2.5]}, "relaxation_volume_Å3": {"r²SCAN": 1.7, "HSE06": 1.9, "PBEsol": 1.4}, "relaxation_volume_with_the_Fermi_level_at_the_conduction_band_Å3": {"r²SCAN": 3.8, "HSE06": 3.6, "PBEsol": 3.7}}, "saddle": {"charge": 1, "net_spin_μB": 0, "structure_in_r²SCAN": {"point_group_within_0.1_Å": "1", "in_words": "One H lies between the sites, with 1 O at 0.99 Å.", "nearest_atoms_Å": ["H 0.00 0.00 0.00", "O 0.58 -0.40 -0.70"]}, "Bader_charges_and_volumes_in_r²SCAN": "H +0.56 e and 1.4 Å³", "elastic_dipole_eV": {"r²SCAN": [6.1, 1.7, 1.2, 1.7, -0.8, 5.7], "HSE06": [6.4, 2.0, 1.3, 1.7, -0.9, 5.9], "PBEsol": [5.8, 1.4, 0.9, 1.7, -0.8, 5.5]}, "relaxation_volume_Å3": {"r²SCAN": 2.3, "HSE06": 2.6, "PBEsol": 2.0}, "relaxation_volume_with_the_Fermi_level_at_the_conduction_band_Å3": {"r²SCAN": 4.4, "HSE06": 4.3, "PBEsol": 4.2}}, "hop": {"largest_moves_between_its_ends": "H by (0.4, 0.0, 2.5) Å", "barrier_eV": {"r²SCAN": 0.84, "HSE06": 0.86, "PBEsol": 0.81}, "migration_dipole_eV": {"r²SCAN": [2.3, 1.3, -1.2, 1.7, -0.4, 5.7], "HSE06": [2.5, 1.5, -1.2, 1.7, -0.5, 5.9], "PBEsol": [2.3, 1.3, -1.1, 1.7, -0.5, 5.5]}, "migration_volume_Å3": {"r²SCAN": 0.6, "HSE06": 0.7, "PBEsol": 0.6}, "slopes_of_the_barrier": {"meV_per_%_of_biaxial_strain": {"(0 0 1)": {"r²SCAN": -44, "HSE06": -47, "PBEsol": -43}}, "meV_per_%_of_strain_under_uniaxial_stress": {"[1 0 0]": {"r²SCAN": -21, "HSE06": -22, "PBEsol": -21}}}, "classical_rates_with_an_assumed_prefactor_of_1e13_per_s": {"at_400_°C": {"log10_of_hops_per_s": {"r²SCAN": 6.7, "HSE06": 6.6, "PBEsol": 7.0}, "factor_at_1_GPa_of_pressure": {"r²SCAN": 0.94, "HSE06": 0.93, "PBEsol": 0.94}, "range_of_the_methods_in_decades": 0.4}}}, "agreement_of_the_methods": "Each of the defect's volumes and slopes has 3 methods. Of the 7 that aren't close to zero, they agree on every sign, and their range is a median 8% of the largest size.", "series_in_r²SCAN": {"hydrostatic_pressure": {"volume_change_%": [-1.5, 0.0, 1.5], "pressure_GPa": [3.35, 0.0, -3.07], "lowest_form": {"mean_distance_from_H_to_its_1_nearest_O_Å": [0.972, 0.972, 0.972]}, "saddle": {"mean_distance_from_H_to_its_1_nearest_O_Å": [0.993, 0.993, 0.993]}, "barrier_eV": [0.851, 0.838, 0.826]}, "biaxial_strain_on_(0 0 1)": {"strain_%": [-2.0, -1.0, 0.0, 1.0, 2.0], "stress_GPa": [-10.07, -4.84, 0.0, 4.34, 8.03], "volume_change_per_unit_strain": 1.4, "lowest_form": {"mean_distance_from_H_to_its_1_nearest_O_Å": [0.972, 0.972, 0.972, 0.972, 0.972]}, "saddle": {"mean_distance_from_H_to_its_1_nearest_O_Å": [0.993, 0.993, 0.993, 0.992, 0.99]}, "barrier_eV": [0.913, 0.879, 0.838, 0.79, 0.732]}, "uniaxial_stress_along_[1 0 0]": {"strain_%": [-1.0, 0.0, 1.0], "stress_GPa": [-3.23, 0.0, 3.01], "volume_change_per_unit_strain": 0.53, "lowest_form": {"mean_distance_from_H_to_its_1_nearest_O_Å": [0.972, 0.972, 0.972]}, "saddle": {"mean_distance_from_H_to_its_1_nearest_O_Å": [0.992, 0.993, 0.993]}, "barrier_eV": [0.859, 0.838, 0.817]}}, "run_times": ["r²SCAN relaxation and search for lower states of the perfect supercell, in the DFT code (144 atoms): 185 s on 8 vCPUs (AMD EPYC).", "r²SCAN relaxation and search for lower states, in the DFT code (145 atoms): 243 s on 8 vCPUs (AMD EPYC).", "r²SCAN relaxations and searches for lower states under strain of the perfect supercell, in the DFT code, 3 runs (144 atoms): 378 to 863 s each on 8 vCPUs (AMD EPYC).", "r²SCAN relaxations and searches for lower states under strain, in the DFT code (145 atoms): 1,465 s on 8 vCPUs (AMD EPYC).", "r²SCAN saddle search and search for lower states, in the DFT code (145 atoms): 744 s on 8 vCPUs (AMD EPYC).", "r²SCAN saddle searches and searches for lower states under strain, in the DFT code (145 atoms): 1,519 s on 8 vCPUs (AMD EPYC).", "HSE06 relaxation and search for lower states of the perfect supercell, in the DFT code (144 atoms): 38 s on one H100.", "HSE06 relaxation and search for lower states, in the DFT code (145 atoms): 38 s on one H200.", "HSE06 saddle search and search for lower states, in the DFT code (145 atoms): 44 s on one H200.", "PBEsol relaxation and search for lower states of the perfect supercell, in the DFT code (144 atoms): 92 s on 8 vCPUs (AMD EPYC).", "PBEsol relaxation and search for lower states, in the DFT code (145 atoms): 97 s on 8 vCPUs (AMD EPYC).", "PBEsol saddle search and search for lower states, in the DFT code (145 atoms): 137 s on 8 vCPUs (AMD EPYC)."]}